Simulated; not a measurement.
{"film": "amorphous In–Ga–Zn oxide (In:Ga:Zn = 5:1:6)", "defect": "one N in place of an O", "series": "N atoms in place of O in amorphous In–Ga–Zn oxide (In:Ga:Zn = 5:1:6), from site to site", "method": "Plane-wave PAW DFT in our DFT code, at the one k-point (¼, ¼, ¼) and at the film's own fixed lattice. r²SCAN found the structures, with the middle of a smooth cutoff at 330 eV in the searches and then at 540 eV. HSE06, DD-PBE0 and HISS are single points at those structures, at 510 eV. DD-PBE0 has 1/ε∞ = 0.256 of exact exchange, by the film's calculated ε∞, and HISS is a double range-separated hybrid. An even number of electrons was relaxed without spin, and then tested for a lower magnetic state in r²SCAN, but not in the hybrids. \"HSE06, relaxed\" is no single point, but has each structure converged again in HSE06. At each charge DFT relaxed starting structures about the site. Where a first round of those gave a form of the wanted sort, with an even number of electrons, a learned potential proposed more. The lowest form of that sort was taken, which needn't be the lowest in the cell. Where hops were searched, it then settled, step by step, into any lower minimum that it reaches with its charge kept, either over less than 0.2 eV or, if that minimum is no hop away, by a way no higher than its lowest hop. The film wasn't annealed about it. At −1 it's the ion N³⁻ at the chosen O's site, or within 2.5 Å of it. At 0 that N has one hole, and at +1 it's bonded to a neighbouring O, wherever the two then lie. A lone N with two holes, or one that is bonded to several O, wasn't searched. A single hole counts as trapped if two atoms have at least 0.45 of its spin in r²SCAN, by Hirshfeld's moments. r²SCAN tends to spread a hole, and to distort the film too little about it. It may find none where a hybrid would, and the hybrids' single points may bind one too weakly. That, or a missed form, would make the correlation energy U too low. A formation energy has the Fermi level at the same method's conduction edge, counts N from ½N₂ and O from ½O₂ at rest, and has Kumagai and Oba's correction for a charge's images. A level (q/q′) is the Fermi level at which those charges' lowest forms tie. Unless they say otherwise, levels are counted from the same method's conduction edge in the perfect cell, with its atoms at rest, so a positive one is in the band. The valence edge is that cell's highest filled level, and a level under it means that the holes would rather be in the band. Two charges' forms may lie at different places, and what is calculated from both then includes the energy of that move. The edges are from a 2×2×2 mesh through Γ. Electrons that spread over more than a quarter of the atoms are the band's, and give no value. Atoms' charges and spins, lengths and harmonic wavenumbers are r²SCAN's, the last with all but the defect's own atoms held. A free energy adds the ideal gases, those atoms' modes and an O₂'s spin states, less the chosen O's three modes for each O of the film that those atoms include or replace, and no other change in the film's vibrations or edges. To see whether the glass itself had relaxed, each of r²SCAN's forms was undone and relaxed, which can miss a gain. A form one hop away wasn't, and may include one. It's the end of a hop that was recorded, and others may end lower. In, Ga and Zn count as bonded to O, F or N within 2.65, 2.35 and 2.5 Å, and to Cl within 0.35 more. Two anions are bonded within 2.1 Å, or 2.3 with Cl. A metal's count of O leaves out an added O₂. Its bond to O is broken or made if it passes that length by 0.15 Å on both sides. Coordinates are in Å from the middle of the defect's anions, or from the O that has most of a lone hole, as are a form's distances to the chosen site and to other forms. The film's change leaves out any atom that is added or taken out, with its bonds.", "film's_making": "The film is modelled by 7 cubic, periodic and stoichiometric cells of 162 atoms, with no surface and no hydrogen of their own. A learned potential cooled each from a melt, at 10 K/ps from 1,900 to 700 K, at no pressure. 1 more of this film's cells was dropped for beginning to crystallise. r²SCAN relaxed the cells to zero pressure, though a cube keeps a shear stress of about 1 GPa, and aged them: it put a vacancy (neutral, and +2) or a proton at each O, or a hydride beside each metal atom, relaxed, undid that and relaxed again, and kept any form that was over 0.04 eV lower with no O–O or metal–metal bond. A wider search can still find lower ones. A sputtered or ALD film isn't made so, and its structure may differ.", "known_errors": "At 30 sites of ten such defects in three compositions, r²SCAN's search was repeated with up to twice the starts and other random shakes. Of their 55 forms, 51 kept their energy within 0.05 eV. The other four differed by 0.3 to 0.5 eV (20 to 35% of r²SCAN's mean gap), two each way, so a search can miss a lower form. In cells four times as large, relaxed again in r²SCAN at the lower cutoff and with no new search, 55 formation energies moved by 0.13 eV, and 39 levels by 0.12 (root mean squares; both about 9% of that gap). Those of charged added O, of two holes and of two trapped electrons moved by up to 0.5. At the same structures, 16 r²SCAN levels differed in VASP by 0.04 eV, and 47 formation energies by 0.08 (root mean squares; 3 and 6% of that gap). From each method's conduction edge, 27 two-electron levels of added O, and of N, F or Cl in an O's place, lay on average 0.60 eV higher in r²SCAN than in the RPA with G₀W₀'s edge, and 0.42 higher in HSE06 (20 and 14% of G₀W₀'s gap). DD-PBE0's and HISS's differed from the RPA's by 2 and 4% of it (root mean squares).", "lab_check": "No energy or level of this defect in an amorphous film was compared with a measurement, so those and their trends with composition are unchecked. In crystals, the enthalpies of making Zn₃N₂, GaN and InN from their metals' oxides and N₂, with O₂ given off, were compared with measured ones, at 298 K and with r²SCAN's harmonic modes. HSE06's were 8% too low (0.39 eV for each N; a root mean square), which misses our bar of 0.2 eV, DD-PBE0's 8%, r²SCAN's 6% and HISS's 3%. HSE06's changes between metals were off by 22% of the measured changes, within our bar of 50%. In crystalline ZnO, the (0/−1) level's depth under the conduction edge was compared with a measured optical threshold. HSE06's was 45% too shallow (0.95 eV), which misses our bar of 0.3 eV, r²SCAN's 72%, DD-PBE0's 30% and HISS's 27%, though a threshold can overstate a level's depth. There HSE06 puts most of the neutral form's hole on N, as is observed. The level's change between oxides is unchecked. HSE06's gap of amorphous InGaZnO₄ is 21% under measured ones, and DD-PBE0's and HISS's are 8 to 9% over.", "cell": {"atoms": "In30 Ga6 Zn36 O90", "side_Å": 12.73, "film's_density_g/cm³": 6.14}, "site": "cell 7, site 121 (In2Ga), an O that was chosen at random, apart from its cell's others", "that_O_in_the_perfect_film": {"its_metals_(and_how_many_O_each_has)": "Ga at 1.82 Å (4 O), In at 2.15 Å (5 O), In at 2.16 Å (5 O)", "Bader_charge_e": -1.29, "electron's_potential_energy_over_the_mean_at_O_eV": -0.08, "atoms_within_3.5_Å_of_it_xyz": "O 0.00 0.00 0.00; Ga 1.19 0.25 -1.36; In 0.43 0.91 1.90; In -1.98 -0.78 -0.39; O -0.95 -2.21 -1.65; O 2.15 -0.29 1.95; O -2.77 1.01 0.40; O 0.99 1.96 -2.09; O 2.99 0.04 -0.77; O -0.02 2.83 1.32; Zn 2.74 -1.50 0.56; O -2.20 -1.88 1.39; O 1.17 -0.69 -2.96"}, "cell's_gap_eV": {"r²SCAN": 1.12, "HSE06": 2.21, "DD-PBE0": 2.95, "HISS": 3.11, "HSE06, relaxed": 2.25}, "calculated_static_permittivity_in_the_correction": 13.6, "charges": [{"charge": "+1", "starting_structures": "33", "it_is": "N bonded to an O", "bonds": ["O–N at 1.475 Å"], "its_anions": [{"atom": "O", "its_metals_(and_how_many_O_each_has)": "In at 2.16 Å (6 O), Zn at 2.20 Å (5 O)", "Bader_charge_e": -0.88}, {"atom": "N", "its_metals_(and_how_many_O_each_has)": "Ga at 1.94 Å (4 O), In at 2.21 Å (3 O), In at 2.32 Å (5 O)", "Bader_charge_e": -0.83}], "from_the_chosen_site_Å": 1.52, "film's_change": {"furthest_move": "O by 1.74 Å", "move_over_0.5_Å": "9 O, 2 In, 1 Ga and 1 Zn", "bonds_broken": "7 In–O, 1 Ga–O and 4 Zn–O", "bonds_made": "4 In–O, 2 Ga–O and 3 Zn–O"}, "atoms_within_3.5_Å_xyz": "O -0.04 0.70 -0.23; N 0.04 -0.70 0.23; Ga 1.25 -1.90 -0.71; In 0.53 -0.49 2.37; Zn 0.93 2.41 0.75; In -1.91 -1.93 0.05; In -0.42 1.89 -1.99; O 0.34 1.57 2.43; O -2.70 -0.27 1.08; Zn -2.88 1.30 0.03; O 2.74 1.73 0.35; O -0.44 -3.14 -1.02; O 3.15 -1.41 -0.18; O -0.21 0.42 -3.45", "its_own_atoms'_wavenumbers_cm⁻¹": [819, 597, 458, 391, 323, 166], "highest_filled_Kohn–Sham_level,_where_it's_over_the_valence_edge_and_lies_at_the_defect,_from_the_conduction_edge_eV": {"r²SCAN": -0.54, "HSE06": -1.46, "DD-PBE0": -2.2, "HISS": -2.29, "HSE06, relaxed": -1.45}, "formation_energy_eV": {"r²SCAN": 4.55, "HSE06": 4.54, "DD-PBE0": 4.89, "HISS": 5.09, "HSE06, relaxed": 4.55}, "of_which_the_images'_correction_in_r²SCAN_eV": 0.06, "to_add_for_a_free_energy_eV": {"against": "1 bar of N₂ and 0.2 bar of O₂"}}, {"charge": "0", "starting_structures": "6, of which 1 shared their charge with a band, or had no bond to hold it", "its_anions": [{"atom": "N", "its_metals_(and_how_many_O_each_has)": "Ga at 1.89 Å (3 O), In at 2.19 Å (4 O), In at 2.19 Å (4 O)", "Bader_charge_e": -1.11, "spin": 0.82}], "atoms_with_at_least_0.1_of_the_hole's_spin": [{"atom": "N", "its_metals_(and_how_many_O_each_has)": "Ga at 1.89 Å (3 O), In at 2.19 Å (4 O), In at 2.19 Å (4 O)", "Bader_charge_e": -1.11, "spin": 0.82, "is_the_defect's_own_atom": true}], "from_the_chosen_site_Å": 0.12, "film's_change": {"furthest_move": "In by 0.07 Å"}, "atoms_within_3.5_Å_xyz": "N 0.00 0.00 0.00; Ga 1.28 0.17 -1.38; In 0.50 0.84 1.96; In -1.97 -0.88 -0.40; O -2.77 0.94 0.37; O 2.19 -0.43 1.94; O -0.89 -2.32 -1.66; O 1.05 1.87 -2.12; O 0.06 2.77 1.35; O 3.08 -0.06 -0.79; O -2.16 -1.98 1.38; Zn 2.83 -1.60 0.54; O 1.26 -0.78 -2.98", "formation_energy_eV": {"r²SCAN": 4.39, "HSE06": 4.44, "DD-PBE0": 4.45, "HISS": 4.49, "HSE06, relaxed": 4.44}}, {"charge": "−1", "starting_structures": "25", "it_is": "a nitride ion", "its_anions": [{"atom": "N", "its_metals_(and_how_many_O_each_has)": "Ga at 1.84 Å (3 O), In at 2.11 Å (4 O), In at 2.13 Å (4 O)", "Bader_charge_e": -1.53}], "from_the_chosen_site_Å": 0.34, "film's_change": {"furthest_move": "Zn by 0.22 Å"}, "atoms_within_3.5_Å_xyz": "N 0.00 0.00 0.00; Ga 1.02 0.52 -1.44; In 0.28 1.15 1.75; In -2.01 -0.52 -0.43; Zn 2.38 -1.14 0.46; O 2.12 0.10 1.96; O -1.11 -2.01 -1.83; O 2.88 0.35 -0.88; O -2.89 1.31 0.29; O -2.47 -1.62 1.32; O 0.85 2.22 -2.23; O 1.06 -0.40 -3.08; O -0.12 3.14 1.25; O 2.08 -2.47 -1.10; O -0.26 -0.13 3.41", "its_own_atoms'_wavenumbers_cm⁻¹": [701, 599, 278], "highest_filled_Kohn–Sham_level,_where_it's_over_the_valence_edge_and_lies_at_the_defect,_from_the_conduction_edge_eV": {"r²SCAN": -0.42, "HSE06": -1.26, "DD-PBE0": -1.99, "HISS": -2.01, "HSE06, relaxed": -1.34}, "formation_energy_eV": {"r²SCAN": 4.41, "HSE06": 4.22, "DD-PBE0": 3.91, "HISS": 4.06, "HSE06, relaxed": 4.18}, "of_which_the_images'_correction_in_r²SCAN_eV": 0.1, "to_add_for_a_free_energy_eV": {"against": "1 bar of N₂ and 0.2 bar of O₂", "100 °C": -0.06}}], "between_the_charges'_forms_in_r²SCAN_Å": {"+1 and 0": 1.4, "+1 and −1": 1.8, "0 and −1": 0.4}, "levels_from_the_conduction_edge_eV": {"(+1/−1)": {"r²SCAN": -0.07, "HSE06": -0.16, "DD-PBE0": -0.49, "HISS": -0.51, "HSE06, relaxed": -0.18}, "(+1/0)": {"r²SCAN": -0.15, "HSE06": -0.1, "DD-PBE0": -0.44, "HISS": -0.6, "HSE06, relaxed": -0.1}, "(0/−1)": {"r²SCAN": 0.02, "HSE06": -0.22, "DD-PBE0": -0.53, "HISS": -0.43, "HSE06, relaxed": -0.26}}, "those_levels_over_the_valence_edge_eV": {"(+1/−1)": {"r²SCAN": 1.05, "HSE06": 2.05, "DD-PBE0": 2.47, "HISS": 2.59, "HSE06, relaxed": 2.07}, "(+1/0)": {"r²SCAN": 0.97, "HSE06": 2.11, "DD-PBE0": 2.51, "HISS": 2.51, "HSE06, relaxed": 2.15}, "(0/−1)": {"r²SCAN": 1.14, "HSE06": 1.98, "DD-PBE0": 2.42, "HISS": 2.68, "HSE06, relaxed": 1.99}}, "correlation_energy_U,_the_second_electron's_level_less_the_first's_eV": {"r²SCAN": 0.17, "HSE06": -0.13, "DD-PBE0": -0.09, "HISS": 0.17, "HSE06, relaxed": -0.16}, "stablest_of_these_charges_at_the_conduction_edge,_before_any_hop": {"r²SCAN": "0", "HSE06": "−1", "DD-PBE0": "−1", "HISS": "−1", "HSE06, relaxed": "−1"}, "those_methods_agree_on_it": false, "note_on_the_runs": "A run of rough relaxations has up to four, with the time of all and the steps of the longest.", "run_times": ["rough r²SCAN relaxations of a search, in our DFT code, 31 runs (162 atoms): 53 to 2,235 s each on 4 vCPUs (AMD EPYC, Intel Xeon).", "relaxations with a learned potential, and not DFT, 2 runs (162 atoms): 5 to 7 s each on one shared H100.", "r²SCAN relaxation and single point, in our DFT code, 4 runs (162 atoms): 189 to 774 s each on 8 vCPUs (AMD EPYC, Intel Xeon).", "single points in HSE06, DD-PBE0, HISS, with the search for lower states, in our DFT code, 3 runs (162 atoms): 71 to 100 s each on one H100.", "HSE06 relaxation and single point, in our DFT code, 3 runs (162 atoms): 27 to 56 s each on one H100.", "r²SCAN force constants by finite differences, in our DFT code, 3 runs (162 atoms): 223 to 296 s each on 8 vCPUs (AMD EPYC).", "the molecule N₂ in each method, with its modes, in our DFT code (2 atoms): 102 s on 8 vCPUs (AMD EPYC).", "the molecule O₂ in each method, in our DFT code (2 atoms): 66 s on one H200.", "rough r²SCAN relaxations of a search, in our DFT code (162 atoms): 50 s on 8 vCPUs (AMD EPYC).", "r²SCAN relaxation and single point, in our DFT code (162 atoms): 15 s on one H200.", "single points in HSE06, DD-PBE0, HISS, with the search for lower states, in our DFT code (162 atoms): 44 s on one H200.", "HSE06 relaxation and single point, in our DFT code (162 atoms): 24 s on one H200.", "single points in r²SCAN, HSE06, DD-PBE0, HISS, with the search for lower states, in our DFT code (162 atoms): 116 s on one H200.", "single points in HSE06, with the search for lower states, in our DFT code (162 atoms): 35 s on one H200."]}